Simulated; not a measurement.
{"formula": "Sc4AuC2As", "space_group": "P-6m2", "property": "plasma frequency and Fermi velocity", "method": {"name": "r²SCAN", "program": "The DFT code and BoltzTraP2 26.3.1", "known_error": "In our tests on 28 metals, its plasma frequencies missed the measured ones by 13% in the median and were mostly too high, most of all in the magnets Fe and FeSn, at 1.7 and 2.6 times the measured."}, "notes": ["BoltzTraP2 interpolated the bands from 300 irreducible k-points. The sums over the Fermi surface are at 300 K, without spin–orbit coupling. The plasma frequency is Drude's, unscreened. All electrons are taken to have one mean free path λ, which isn't calculated. Correlations that make electrons heavier are left out.", "These are the figures of the magnetic order that is given, and can change much with that order."], "caution": "The crystal's structure or ground state is in some doubt; see the notes after the results.", "structure": {"cell": {"a": 3.432, "c": 12.994}, "sites": [["Sc", "2g", 0, 0, 0.352], ["Sc", "2h", "1/3", "2/3", 0.1653], ["Au", "1a", 0, 0, 0], ["C", "2i", "2/3", "1/3", 0.252], ["As", "1d", "1/3", "2/3", 0.5]], "relaxed_in": "r²SCAN", "starting_structure": "a calculated one from the Open Quantum Materials Database"}, "values": {"plasma_frequency_eV": 3.47, "rms_fermi_velocity_1e5_m_per_s": 3.38, "resistivity_times_mean_free_path_1e-16_ohm_m2": 19.6, "lowest_plasma_frequency_eV": 0.52, "highest_plasma_frequency_eV": 4.24, "resistivity_times_mean_free_path_along_best_axis_1e-16_ohm_m2": 13.4, "resistivity_times_mean_free_path_along_worst_axis_1e-16_ohm_m2": 269, "spin_polarisation_of_current_percent": -6}, "ground_state": {"method": "r²SCAN", "program": "dft", "energy_above_hull_meV_per_atom": 83, "magnetic_order": "ferromagnetic", "kind_of_order_is_decided_in_this_method": false}, "notes_on_the_results": {"notes": ["The plasma frequency is 4.24 eV in the ab plane and 0.52 along c, with a root mean square of 3.47.", "The resistivity times λ is 13.4 × 10⁻¹⁶ Ω m² in the ab plane and 269 along c, with a harmonic mean of 19.6.", "The mean plasma frequency is 2.38 eV for the majority spin and 2.53 eV for the minority spin, which add in squares. In these sums the two spins have 0.54 and 0.13 states per eV and atom, with root-mean-square velocities of 2.58 and 5.57 × 10⁵ m/s. With one relaxation time, the current's spin polarisation is 6%, in favour of the minority spin.", "The remaining notes are on the crystal's structure and ground state.", "DFT often gives a metal weak moments that the real one lacks, so this one's may not be real."]}, "run_times": {"this_property": ["r²SCAN single point with band energies, 5 runs (8 atoms, 784 k-points, spin-polarised): from 11 s (bands at 72 k-points) to 29 s (bands at 320 k-points) on 16 vCPUs (AMD EPYC), summing to 99 s.", "BoltzTraP2, band interpolation and Boltzmann transport, 3 runs (8 atoms, 10 bands): from 11 s (300 irreducible k-points) to 13 s (72 irreducible k-points) on 4 vCPUs (AMD EPYC), summing to 36 s.", "Together these used 29 vCPU-minutes."]}}